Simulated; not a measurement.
{"formula": "Ba2BiInSe5", "space_group": "Cmc2_1", "property": "point defect", "of": {"defect": "Mn on In's site"}, "method": {"name": "r²SCAN+rVV10 supercell at one k-point, searched from several starting structures in PBEsol, corrected for its size, and set against HSE06's band edges", "program": "VASP 6.6.1, with our DFT code for the band edges and the permittivity, and pydefect 0.10.1 for the correction", "known_error": "Twenty-nine levels of Ti to Cu, nearly all in tetrahedral semiconductors, were 0.2 eV from measured ones on average, but both in gaps of over 3.5 eV were 0.8 too high; formation energies were 0.5 eV off for Schottky and Frenkel pairs, nearly all in halides, and a like calculation of neutral oxygen vacancies was 0.8 eV off."}, "notes": ["Charges from +4 to −2 were calculated, in a supercell of 54 atoms whose images lie 11.5 Å apart. There, at one mean-value k-point, away from Γ, VASP relaxed 41 defect structures with PBEsol, and then, with r²SCAN+rVV10, the best at each charge that the defect held. A relaxation stops, often at its first step in the second functional, once it is predicted to gain under 4 meV more in the first or 8 meV in the second, and that gain is counted. One that runs out of steps may have up to 50 meV left. The size correction (after Kumagai and Oba) uses a static permittivity of 16 to 37 by axis.", "Where Mn has a partly filled d or f shell, its levels are less sure, since r²SCAN misplaces such a shell."], "caution": "Some of these results are doubtful; see the notes after them.", "structure": {"cell": {"a": 4.325, "b": 19.093, "c": 13.23}, "sites": [["Ba", "4a", 0, 0.1134, 0], ["Ba", "4a", 0, 0.129, 0.3735], ["Bi", "4a", 0, 0.2163, 0.6632], ["In", "4a", 0, 0.442, 0.2438], ["Se", "4a", 0, 0.045, 0.6322], ["Se", "4a", 0, 0.2847, 0.0177], ["Se", "4a", 0, 0.3125, 0.32], ["Se", "4a", 0, 0.3585, 0.6843], ["Se", "4a", 0, 0.4957, 0.914]], "relaxed_in": "r²SCAN+rVV10", "starting_structure": "a measured one from the Crystallography Open Database"}, "values": {"host_band_gap_eV": 1.78, "stable_charges": [1, 0, -1], "transition_levels": [{"charges": "+1/0", "above_valence_band_eV": 0.17, "below_conduction_band_eV": 1.62}, {"charges": "0/-1", "above_valence_band_eV": 0.45, "below_conduction_band_eV": 1.33}], "formation_energy_with_fermi_level_at_valence_band_top_eV": {"+2": 0.45, "+1": 0.32, "0": 0.48, "-1": 0.94}, "formation_energy_with_fermi_level_in_mid_gap_eV": 0.05, "growth_for_these_energies": {"favours_the_defect": "most", "chemical_potentials_from_elements_at_0_K_eV": {"Mn": -1.76, "In": -1.91}, "in_equilibrium_with": ["solid BaBi₂Se₄ (structure by analogy)", "solid MnSe₂ (structure by analogy)", "solid BaBiSe₃ from Alexandria", "solid Ba₂MnSe₃ from the Materials Project"]}, "unpaired_electrons": {"+1": 3, "0": 4, "-1": 5}, "capture_of_a_carrier": {"charge_before": 0, "captures": "electron", "zero_phonon_line_eV": 1.33, "relaxation_energy_eV": null, "mean_phonon_energy_meV": null, "huang_rhys_factor": null, "classical_barrier_to_nonradiative_capture_eV": null, "emission_peak_if_radiative_eV": null, "emission_width_at_300_K_eV": null}}, "ground_state": {"method": "r²SCAN+rVV10", "program": "our DFT code", "energy_above_hull_meV_per_atom": 0, "magnetic_order": "none"}, "notes_on_the_results": {"notes": ["Aligned by the mean electrostatic potential, HSE06's valence-band top lies 0.20 eV below r²SCAN+rVV10's, and its conduction-band bottom 0.18 eV above r²SCAN+rVV10's, whose gap is 1.40 eV with the supercell's settings. These values leave out spin–orbit coupling, which narrows the ground state's gap by 0.10 eV. Unless it is said below, a deep level stays put while those edges move, so its depth changes by that edge's shift.", "At a charge of +1, with three unpaired electrons and 85% of the atoms' spin on one Mn, it has 4 Se at 2.34 to 2.41 Å, where In had 4 Se at 2.55 to 2.67 Å. At a charge of 0, with four unpaired electrons and 93% of the atoms' spin on one Mn, it has 4 Se at 2.37 to 2.51 Å, where In had 4 Se at 2.55 to 2.67 Å. At a charge of −1, with five unpaired electrons and 96% of the atoms' spin on one Mn, it has 4 Se at 2.47 to 2.58 Å, where In had 4 Se at 2.55 to 2.67 Å.", "At a charge of 0 the defect can capture an electron from the conduction-band bottom, which frees 1.33 eV. The energy that the atoms then give to phonons is too sensitive to the small forces that were left on the initial structure, so it isn't given, and nor is what follows from it. Any error in HSE06's gap passes into these energies. Transitions within Mn's own d or f shells weren't calculated.", "With the Fermi level at the valence-band top, the formation energy is 2.30 eV at a charge of +4 and 6.59 eV at −2. By these runs those charges are never stable, and in a larger cell the defect may not keep them.", "Elemental Mn is taken as antiferromagnetic, body-centred cubic δ-Mn. That came out below α-Mn, the real form at room temperature, in the collinear magnetic orders that we calculated. With the Fermi level less than 0.84 eV below the conduction-band bottom its energy is below zero, so it would form until it had pushed the Fermi level back.", "At a charge of +2, where it isn't stable, the last carriers may be the band's own, which only so small a cell holds near the defect. The level (+1/0) lies inside r²SCAN's own valence band, and would leave the gap if it moved with that edge to HSE06's. Only the nearest neighbours are listed, so longer bonds may be left out.", "The remaining notes are on the crystal's structure and ground state.", "Spin–orbit coupling narrows the gap in r²SCAN+rVV10 little, if at all. In our tests on such compounds of Pb, Bi or Po, that gap was typically 20 to 30% narrower than HSE06's, which may itself be too wide."]}, "run_times": {"this_property": ["Our DFT code, r²SCAN single point, 2 runs (18 atoms): 53 s (20 k-points) and 2.5 min (80 k-points) on 4 vCPUs (Intel Xeon).", "Our DFT code, r²SCAN single point with band energies (18 atoms, 20 k-points, bands at 48 k-points): 37 s on 16 vCPUs (AMD EPYC).", "Our DFT code, r²SCAN single point with band energies, 3 runs (18 atoms): from 70 s (20 k-points, bands at 6 k-points) to 82 s (60 k-points, bands at 4 k-points) on 4 vCPUs (Intel Xeon), summing to 3.9 min.", "Our DFT code, HSE06 single point with band energies (18 atoms, 24 k-points, bands at 1 k-point): 3.5 min on 32 vCPUs (AMD EPYC).", "Our DFT code, r²SCAN DFPT Γ-point phonons, permittivity and Born charges with their ground state (18 atoms, 40 k-points, further k-points of its own for the field's response): 18 min on 4 vCPUs (Intel Xeon 6975P-C).", "pydefect, finite-size charge corrections, 44 runs: 2 to 4 s each on 4 vCPUs, summing to 1.8 min.", "Its runs, timed or not, include those on the perfect crystal, and any on an element, but not those behind its hull of competing phases."]}}